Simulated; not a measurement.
{"formula": "C8H18N2O4", "space_group": "P-1", "property": "effective masses", "method": {"name": "r²SCAN+rVV10 without spin–orbit coupling or phonons, as the bare bands' conductivity masses, averaged over each edge's carriers at 300 K", "program": "The DFT code and BoltzTraP2 26.3.1"}, "notes": ["A carrier's mass is the harmonic mean over directions.", "The distance to the next band is the least at one k-point, among the states within 0.1 eV of the edge.", "Values are capped at 50 mₑ. A heavier mass is only rough, and the interpolation's noise can make it far too light.", "Coordinates of k are in the reciprocal axes of the conventional cell.", "The remaining notes are on the crystal's structure and ground state.", "In a crystal of molecules, the gap in r²SCAN+rVV10 was typically 35 to 45% narrower than by G₀W₀ in our tests."], "caution": "Some of these results are doubtful; see the notes after them.", "values": {"electron_mass_mₑ": 2.8, "electron_masses_by_direction_mₑ": {"at 16° from [1−11]": 1.7, "at 13° from [111]": 2.9, "at 22° from a": 7.3}, "electron_density_of_states_mass_mₑ": 4.2, "effective_density_of_conduction_states_at_300_K_per_cm3": 2.1e+20, "conduction_bottom_at": "near k = (0.17, 0.01, 0.37)", "distance_to_the_next_conduction_band_eV": 0.49, "hole_mass_mₑ": 5.1, "hole_masses_by_direction_mₑ": {"along a": 1.9, "at 6° from the normal to the ab plane": 26, "at 6° from b": "over 50"}, "hole_density_of_states_mass_mₑ": 8.6, "effective_density_of_valence_states_at_300_K_per_cm3": 6.3e+20, "valence_top_at": "zone-boundary point k = (0.5, 0, −0.5)", "distance_to_the_next_valence_band_eV": 0.05}, "structure": {"cell": {"a": 5.706, "b": 6.73, "c": 7.316, "alpha": 117.12, "beta": 99.74, "gamma": 91.49}, "sites": [["C", "2i", 0.0288, 0.1486, 0.3261], ["C", "2i", 0.108, 0.7174, 0.5053], ["C", "2i", 0.4241, 0.3274, 0.0493], ["C", "2i", 0.4658, 0.7259, 0.1397], ["H", "2i", 0.031, -0.0199, 0.3134], ["H", "2i", 0.0598, 0.8676, 0.825], ["H", "2i", 0.2135, 0.224, 0.3647], ["H", "2i", 0.2296, 0.3201, 0.0107], ["H", "2i", 0.2711, 0.7185, 0.1002], ["H", "2i", 0.2946, 0.4278, 0.7343], ["H", "2i", 0.4379, 0.602, 0.3492], ["H", "2i", 0.4712, 0.2134, 0.1143], ["H", "2i", 0.4617, 0.1067, 0.7338], ["O", "2i", 0.0031, 0.3871, 0.6833], ["O", "2i", 0.3312, 0.7236, 0.561], ["N", "2i", 0.483, 0.4415, 0.7839]], "relaxed_in": "r²SCAN+rVV10", "starting_structure": "a measured one from the Crystallography Open Database"}, "ground_state": {"method": "r²SCAN+rVV10", "program": "dft", "energy_above_hull_meV_per_atom": 93, "magnetic_order": "none"}, "notes_on_the_results": {"notes": ["Holes, whose edge lies at the zone-boundary point k = (0.5, 0, −0.5): 1.85 mₑ along a, 26.4 at 6° from the normal to the ab plane and 130 at 6° from b, with a harmonic mean of 5.12. Their density-of-states mass, with all bands and valleys, is 8.57 mₑ. At the edge's own wavevector, the next band lies 0.27 eV lower. Among the states within 0.1 eV of the edge, that vertical distance falls to about 0.05 eV.", "The remaining notes are on the crystal's structure and ground state.", "Its volume ends 6% smaller than in the measured structure from which it began. The calculation leaves out thermal and zero-point expansion."], "on_the_method": {"known_error": "We have no test on crystals of molecules or on bands as narrow as its holes', whose masses depend strongly on the functional, and whose real carriers often hop as small polarons."}}, "run_times": {"this_property": ["r²SCAN+rVV10 single point with band energies, 5 runs (32 atoms, 36 k-points): from 5 s (bands at 1 k-point) to 14 s (bands at 291 k-points) on 16 vCPUs (AMD EPYC), summing to 54 s.", "BoltzTraP2, band interpolation and Boltzmann transport (32 atoms, 6 bands, 373 irreducible k-points): 4 s on 4 vCPUs (AMD EPYC).", "Together these used 15 vCPU-minutes."]}}